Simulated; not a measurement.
{"formula": "Ca3Ni2Si3", "space_group": "Cmcm", "property": "orbital make-up of the electronic states", "method": {"name": "r²SCAN, with Löwdin's projections of the states", "program": "our DFT code", "known_error": "In our tests on 61 crystals, our DFT code and VASP agreed within 0.05 eV on a centre and 1 point on a share nine times in ten, but another choice of orbitals often changes a share by 10 to 60% of itself, and typically moves a centre by 0.1 eV, or by 0.3 for an early metal's d and 0.7 for a metal's p."}, "notes": ["Our DFT code projects the states on free atoms' orbitals, made orthogonal by Löwdin's method, and our own script averages over energy, so counts and shares are approximate.", "A shell's centre is the mean energy of the middle 80% of its filled states, over all its element's atoms, and its marks are the means around their 10% and 90% points. Its count includes its share of the bonds, so a formally empty shell has one too.", "Energies are from the Fermi level, and states are counted down to −12 eV, or −17 for Si 3p. A shell may have gaps between its marks, so its centre is a mean and needn't be a level. Weight in a distant band can pull a mark far out, and the centre too.", "Densities of states are of both spins, and are converged to about 5%, except beside narrow peaks and in dips. Those at the Fermi level are averaged over about 0.1 eV, so beside a steep edge they take in its tail.", "The rest of the states lies in shells that aren't named, such as most elements' outer s, or in no orbital, as between the atoms. Most metals' empty p shells aren't projected on, so their neighbours' counts and shares take in part of that weight.", "The empty d shell of Ca is projected on for the shares, and not for the counts.", "The d shell of Ca is wide enough to take in part of the neighbours' states, so its weight at the Fermi level can be too high."], "structure": {"cell": {"a": 4.036, "b": 10.832, "c": 14.179}, "sites": [["Ca", "4c", 0, 0.1383, 0.25], ["Ca", "8f", 0, 0.4348, 0.1077], ["Ni", "8f", 0, 0.2754, 0.6044], ["Si", "4c", 0, 0.8342, 0.25], ["Si", "8f", 0, 0.1697, 0.0385]], "relaxed_in": "r²SCAN", "starting_structure": "a calculated one from the Alexandria database"}, "values": {"filled_shells": {"Ni 3d": {"electrons_per_atom": 8.9, "centre_eV": -2.21, "lower_mark_eV": -3.4, "upper_mark_eV": -1.1}, "Si 3p": {"electrons_per_atom": 3.5, "centre_eV": -2.52, "lower_mark_eV": -5.0, "upper_mark_eV": -0.5}}, "states_at_the_fermi_level_per_eV_per_atom": 0.58, "mean_states_per_eV_per_atom_in_ranges_from_the_fermi_level": {"−1.5 to 0 eV": 0.67, "−0.3 to 0 eV": 0.66, "0 to 0.3 eV": 0.55, "0 to 1.5 eV": 0.42}, "shares_at_the_fermi_level_percent": {"Si 3p": 38, "Ca 3d": 28, "Ni 3d": 22, "the rest": 13}, "states_at_the_fermi_level_per_eV_per_atom_of_its_element": {"Ca 3d": 0.43, "Ni 3d": 0.5, "Si 3p": 0.58}}, "ground_state": {"method": "r²SCAN", "program": "our DFT code", "energy_above_hull_meV_per_atom": 79, "magnetic_order": "none"}, "notes_on_the_results": {"notes": ["Within 1.5 eV of the Fermi level the density of states, per eV and atom and averaged over about 0.1 eV, is highest (0.86) at −0.90 eV. Within 1.5 eV of the Fermi level it is lowest (0.32) at +0.60 eV."]}, "run_times": {"this_property": ["Our DFT code, r²SCAN single point with density of states, 2 runs (16 atoms, 243 k-points, 1,445-point k-mesh for the density of states): 48 to 59 s each on 16 vCPUs.", "Of these, the runs added for the analysis of the shells (methods run: r²SCAN) used 16 vCPU-minutes.", "Of these, the runs added for the analysis of the Fermi level (methods run: r²SCAN) used 13 vCPU-minutes.", "A calculation may also rest on runs that weren't added for it."]}}